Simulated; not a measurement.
{"material": "amorphous SiO₂/largely crystalline HfO₂ with an oxide layer of 75% In and 25% Ge", "family": "dipole layers between amorphous silica and largely crystalline hafnia", "design": {"dopant": "Ge", "codopant": "In", "share": 75}, "added_cations_1e14_per_cm2": {"Ge": 1.81, "In": 5.44}, "method": "Learned potentials made this structure. NEP89 quenched the two films, and PET-MAD relaxed them, and then, with every mass set to 25 u, melted the middle of the stack at 5000 K, held it at 3200 K for 4.5 ps, cooled it to 1400 K in 9 ps and then to 100 K, and relaxed it. r²SCAN at 500 eV (PAW, Γ point, dipole correction) then relaxed it for up to 12 steps, towards 0.12 eV/Å. Atoms tagged 0 stayed where the potentials put them, and those tagged 2 moved as one body. The undoped stacks' and crystalline oxides' values were calculated beforehand in the DFT code, with the same PAW files. A threshold shift is the vacuum step of a blank, which is the same stack with a layer of HfO₂, less this stack's.", "check_against_measurements": "This method missed its check: for six elements, differences between mean shifts were 0.32 V off, where 0.25 was allowed and predicting no change gives 0.44. That supports a large change's direction, and not its size. The other quantities are unchecked. No measured shift was compared for Ge. No measured shift was compared for In.", "limits": "There is no silicon channel, gate metal or fixed charge, and the layer was put at the interface by hand. The potentials have no explicit long-range electrostatics. PET-MAD's energies favour large dipoles more than r²SCAN's do, so it probably exaggerates differences between layers. The slab's free faces can set its gap. The melt's height is fixed by an assumed volume for each oxide, which the added thickness mostly repeats.", "note": "This is one small glass. Its step scatters from glass to glass by 0.6 to 1.2 V, depending on the layer, so only the mean of many is a prediction. A state's shares are as the DFT code divides it among the atoms, and another division would give other shares.", "zero_of_the_shifts": "The blank only adds HfO₂ to HfO₂, which should shift nothing, yet its vacuum step lies 0.26 ± 0.05 V from that of the stack with no layer, for an unknown cause. So the zero of these shifts is unsure by about that much, and those from the blank were mostly more negative than the measured ones. This layer's mean shift is negative from the blank and positive from the stack with no layer, so the calculation doesn't show which way it moves a threshold.", "threshold_shift_of_all_cells_V": {"mean": -0.143, "standard_error": 0.076, "cells": 127, "mean_from_the_stack_with_no_layer": 0.118}, "r2SCAN": {"vacuum_step_hafnia_less_silica_eV": -2.233, "slab_gap_eV": 2.309, "highest_filled_state_shares": {"O": 0.95, "Si": 0.05, "Hf": 0.0, "In": 0.0, "Ge": 0.0}, "lowest_empty_state_shares": {"O": 0.5, "Si": 0.01, "Hf": 0.05, "In": 0.42, "Ge": 0.02}, "threshold_shift_V": 1.282, "largest_force_left_eV_per_angstrom": 0.049, "dopants": {"Ge": {"effective_coordination_number": 4.87, "oxygen_bond_angstrom": 1.845, "share_of_its_oxygens_on_Si": 0.0, "share_of_its_oxygens_on_Hf": 1.0}, "In": {"effective_coordination_number": 4.88, "oxygen_bond_angstrom": 2.131, "share_of_its_oxygens_on_Si": 0.25, "share_of_its_oxygens_on_Hf": 0.83}}, "Si_O_Si_bridges": 44, "oxygens_on_one_Si": 8, "O_O_bonds": 0}, "structure_from_the_learned_potentials": {"cell_angstrom": [10.5, 10.5, 29.0], "elements": "O O O O Si O O Si O O O Si O O Si O O Si O O O O O O O O O O Si O Si O Si O O Si O Si O O O O Si O Si O O Si O O Si Si Si O O Si O O O O O Si Si O Si Si O Si Si Si O O O O O O O O O O Hf Hf Hf Hf Hf O Hf O O Hf Hf O O O O O O O O Hf O O O Hf Hf O Hf O O Hf Hf O Hf O O Hf O O O O O O Hf O O Hf Hf Hf O O Hf Hf Hf O Hf O O O O O O O O O O O O O In Ge O In In O In O In O In O O O O Ge O", "tags": "010000101011000010001100101101100111011101101010101010001111111000110110212121212221211122121222221122121221111222212111122112112111222211111221111111111111111111111", "positions_angstrom": [[1.927, 1.31, 7.793], [7.92, 9.724, 13.067], [3.949, 4.829, 6.022], [0.362, 1.265, 5.672], [1.901, 1.433, 6.16], [4.692, 8.739, 5.537], [6.741, 5.845, 12.79], [2.369, 4.428, 6.151], [1.691, 0.697, 12.398], [0.579, 6.617, 7.595], [1.307, 6.256, 11.774], [5.673, 5.032, 11.903], [9.398, 4.539, 7.372], [5.057, 4.369, 8.222], [8.849, 8.543, 6.217], [2.846, 0.21, 5.645], [0.736, 8.669, 12.379], [0.757, 1.27, 8.909], [10.086, 7.746, 5.496], [2.122, 8.178, 6.016], [9.746, 0.361, 11.774], [8.533, 4.261, 13.924], [7.41, 8.107, 5.584], [7.438, 3.297, 8.598], [5.339, 2.414, 9.937], [5.612, 6.641, 6.831], [4.767, 7.856, 9.578], [3.138, 8.213, 11.663], [5.364, 5.053, 6.791], [0.466, 3.041, 12.84], [4.234, 2.452, 12.886], [6.166, 9.104, 7.656], [8.04, 3.655, 7.121], [2.938, 2.902, 12.009], [0.073, 5.038, 9.725], [9.666, 8.824, 9.227], [9.86, 1.13, 8.104], [0.446, 10.213, 12.646], [4.889, 1.134, 12.166], [1.023, 2.106, 10.253], [2.357, 2.89, 5.598], [8.405, 9.294, 10.205], [8.289, 5.717, 13.263], [6.804, 4.389, 6.31], [1.47, 2.242, 11.87], [1.598, 4.3, 7.607], [5.777, 8.421, 11.892], [5.981, 8.136, 6.348], [7.233, 0.916, 11.109], [1.528, 5.65, 5.397], [5.664, 1.065, 10.755], [9.491, 1.085, 6.517], [6.054, 3.698, 9.311], [8.904, 10.156, 6.066], [3.611, 9.394, 7.843], [0.962, 7.053, 6.078], [3.982, 2.062, 14.425], [9.256, 5.956, 11.987], [10.207, 7.524, 10.025], [0.409, 9.948, 9.26], [6.426, 4.691, 10.516], [8.266, 10.247, 11.51], [4.573, 7.651, 11.174], [8.875, 8.168, 7.791], [4.966, 9.235, 8.734], [0.256, 5.11, 8.11], [4.482, 6.062, 11.57], [10.439, 6.194, 10.888], [3.306, 9.262, 6.244], [1.924, 7.572, 12.505], [5.15, 10.416, 9.776], [8.444, 2.309, 6.297], [2.525, 6.637, 23.541], [5.943, 8.018, 19.743], [2.521, 1.388, 23.544], [7.388, 7.871, 17.635], [6.023, 9.077, 23.6], [4.35, 2.97, 17.762], [4.27, 1.428, 21.59], [7.878, 0.15, 18.077], [9.524, 5.266, 22.07], [4.273, 2.681, 23.174], [0.774, 7.93, 23.172], [3.59, 7.988, 15.464], [7.772, 7.93, 23.171], [2.259, 9.395, 16.575], [0.816, 6.806, 19.513], [0.705, 2.953, 17.916], [7.772, 1.43, 21.589], [0.773, 2.68, 23.172], [2.512, 4.098, 17.821], [2.524, 9.078, 23.603], [4.238, 5.495, 17.918], [0.775, 4.151, 21.784], [0.769, 1.429, 21.588], [2.524, 3.829, 23.601], [9.522, 6.634, 23.542], [7.77, 6.68, 21.587], [9.658, 1.748, 15.516], [0.742, 1.706, 19.481], [6.021, 6.637, 23.542], [9.523, 3.826, 23.595], [2.76, 0.16, 19.611], [2.526, 0.016, 22.075], [8.419, 0.008, 14.976], [6.023, 1.388, 23.544], [6.023, 5.266, 22.071], [2.557, 2.725, 19.565], [9.57, 4.379, 16.231], [7.75, 1.652, 19.49], [4.345, 1.673, 19.371], [7.773, 9.403, 21.784], [6.023, 0.017, 22.074], [9.524, 9.074, 23.595], [6.024, 3.828, 23.598], [9.61, 4.271, 18.255], [4.271, 6.678, 21.585], [9.48, 0.244, 19.966], [7.048, 1.556, 15.041], [2.538, 5.629, 19.971], [9.631, 8.135, 19.096], [4.273, 4.151, 21.784], [4.273, 7.928, 23.172], [9.536, 5.641, 19.934], [5.246, 3.722, 12.731], [7.774, 2.681, 23.172], [7.952, 3.259, 15.621], [7.687, 6.911, 19.444], [4.273, 9.401, 21.785], [4.255, 8.236, 17.663], [5.955, 4.225, 18.156], [4.254, 6.835, 19.42], [9.525, 0.016, 22.072], [0.777, 9.402, 21.785], [2.524, 5.266, 22.071], [7.773, 4.153, 21.783], [7.802, 2.914, 17.757], [5.337, 7.077, 15.198], [5.99, 0.334, 19.903], [5.986, 5.523, 19.864], [6.7, 9.588, 15.554], [9.524, 1.384, 23.544], [0.772, 6.677, 21.587], [8.233, 6.938, 14.394], [2.363, 8.108, 19.215], [9.477, 9.493, 16.481], [10.457, 10.224, 14.193], [0.838, 5.532, 18.016], [5.105, 0.675, 15.388], [9.432, 9.74, 18.312], [7.808, 5.447, 18.066], [6.336, 8.337, 13.792], [0.702, 0.199, 16.036], [9.493, 2.805, 19.745], [6.11, 9.437, 18.128], [2.35, 7.315, 14.061], [0.454, 3.546, 14.823], [0.52, 0.188, 18.111], [7.152, 6.49, 16.135], [6.442, 4.481, 16.108], [4.462, 0.298, 17.623], [2.119, 3.935, 15.928], [4.234, 9.489, 14.524], [3.003, 9.508, 18.21], [6.056, 2.838, 19.666]]}, "structure_after_r2SCAN": {"cell_angstrom": [10.5, 10.5, 29.0], "elements": "O O O O Si O O Si O O O Si O O Si O O Si O O O O O O O O O O Si O Si O Si O O Si O Si O O O O Si O Si O O Si O O Si Si Si O O Si O O O O O Si Si O Si Si O Si Si Si O O O O O O O O O O Hf Hf Hf Hf Hf O Hf O O Hf Hf O O O O O O O O Hf O O O Hf Hf O Hf O O Hf Hf O Hf O O Hf O O O O O O Hf O O Hf Hf Hf O O Hf Hf Hf O Hf O O O O O O O O O O O O O In Ge O In In O In O In O In O O O O Ge O", "tags": "010000101011000010001100101101100111011101101010101010001111111000110110212121212221211122121222221122121221111222212111122112112111222211111221111111111111111111111", "positions_angstrom": [[1.927, 1.31, 7.793], [7.933, 9.875, 12.967], [3.949, 4.829, 6.022], [0.362, 1.265, 5.672], [1.901, 1.433, 6.16], [4.692, 8.739, 5.537], [6.708, 5.944, 12.721], [2.369, 4.428, 6.151], [1.73, 0.779, 12.244], [0.579, 6.617, 7.595], [1.275, 6.306, 11.776], [5.65, 5.082, 11.878], [9.398, 4.539, 7.372], [5.057, 4.369, 8.222], [8.849, 8.543, 6.217], [2.846, 0.21, 5.645], [0.742, 8.762, 12.262], [0.757, 1.27, 8.909], [10.086, 7.746, 5.496], [2.122, 8.178, 6.016], [9.76, 0.476, 11.619], [8.567, 4.39, 13.692], [7.41, 8.107, 5.584], [7.438, 3.297, 8.598], [5.299, 2.417, 9.882], [5.612, 6.641, 6.831], [4.779, 7.824, 9.513], [3.124, 8.256, 11.536], [5.364, 5.053, 6.791], [0.545, 3.138, 12.742], [4.221, 2.53, 12.802], [6.166, 9.104, 7.656], [8.04, 3.655, 7.121], [2.995, 2.969, 11.834], [0.095, 5.05, 9.719], [9.702, 8.856, 9.186], [9.86, 1.13, 8.104], [0.467, 10.314, 12.467], [4.962, 1.214, 12.162], [1.006, 2.206, 10.177], [2.357, 2.89, 5.598], [8.444, 9.299, 10.171], [8.282, 5.855, 13.079], [6.804, 4.389, 6.31], [1.514, 2.334, 11.748], [1.598, 4.3, 7.607], [5.773, 8.453, 11.781], [5.981, 8.136, 6.348], [7.245, 0.971, 10.958], [1.528, 5.65, 5.397], [5.657, 1.09, 10.706], [9.491, 1.085, 6.517], [6.051, 3.699, 9.297], [8.904, 10.156, 6.066], [3.611, 9.394, 7.843], [0.962, 7.053, 6.078], [3.836, 2.119, 14.312], [9.183, 6.1, 11.78], [10.328, 7.582, 9.938], [0.447, 9.995, 9.268], [6.408, 4.676, 10.518], [8.291, 10.336, 11.398], [4.562, 7.662, 11.101], [8.875, 8.168, 7.791], [4.966, 9.235, 8.734], [0.256, 5.11, 8.11], [4.445, 6.087, 11.532], [10.462, 6.257, 10.809], [3.306, 9.262, 6.244], [1.919, 7.657, 12.414], [5.103, 10.403, 9.8], [8.444, 2.309, 6.297], [2.665, 6.842, 23.252], [6.09, 8.223, 19.467], [2.661, 1.592, 23.255], [7.543, 8.035, 17.382], [6.163, 9.282, 23.311], [4.477, 3.174, 17.502], [4.41, 1.632, 21.301], [8.039, 0.363, 17.778], [9.664, 5.47, 21.781], [4.413, 2.885, 22.885], [0.914, 8.134, 22.882], [3.678, 8.125, 15.294], [7.912, 8.135, 22.882], [2.396, 9.6, 16.327], [0.939, 7.013, 19.234], [0.858, 3.158, 17.624], [7.912, 1.634, 21.3], [0.913, 2.884, 22.883], [2.661, 4.334, 17.586], [2.664, 9.282, 23.314], [4.378, 5.719, 17.644], [0.915, 4.356, 21.494], [0.909, 1.633, 21.299], [2.664, 4.033, 23.312], [9.662, 6.839, 23.253], [7.91, 6.884, 21.298], [9.697, 1.9, 15.348], [0.886, 1.92, 19.201], [6.161, 6.841, 23.253], [9.663, 4.03, 23.306], [2.882, 0.359, 19.388], [2.666, 0.22, 21.786], [8.485, 0.169, 14.866], [6.163, 1.592, 23.255], [6.163, 5.471, 21.782], [2.69, 2.93, 19.302], [9.671, 4.572, 15.963], [7.883, 1.855, 19.198], [4.477, 1.876, 19.105], [7.913, 9.607, 21.495], [6.163, 0.221, 21.785], [9.664, 9.279, 23.306], [6.164, 4.032, 23.309], [9.752, 4.468, 17.982], [4.411, 6.882, 21.296], [9.614, 0.446, 19.687], [7.076, 1.708, 14.84], [2.672, 5.826, 19.676], [9.765, 8.341, 18.872], [4.413, 4.355, 21.495], [4.413, 8.133, 22.883], [9.676, 5.835, 19.659], [5.23, 3.802, 12.756], [7.914, 2.885, 22.883], [8.049, 3.391, 15.366], [7.83, 7.107, 19.17], [4.413, 9.605, 21.496], [4.384, 8.454, 17.436], [6.08, 4.412, 17.893], [4.4, 7.05, 19.147], [9.665, 0.22, 21.783], [0.917, 9.607, 21.496], [2.664, 5.47, 21.782], [7.913, 4.357, 21.494], [7.925, 3.106, 17.506], [5.424, 7.218, 15.063], [6.14, 0.526, 19.603], [6.116, 5.724, 19.586], [6.746, 9.772, 15.473], [9.663, 1.588, 23.255], [0.912, 6.881, 21.298], [8.312, 7.098, 14.176], [2.47, 8.319, 18.936], [9.631, 9.621, 16.275], [10.467, 10.381, 14.005], [0.956, 5.746, 17.741], [5.136, 0.831, 15.192], [9.589, 9.937, 18.068], [7.948, 5.622, 17.812], [6.36, 8.516, 13.663], [0.828, 0.373, 15.772], [9.637, 3.005, 19.467], [6.266, 9.624, 17.802], [2.378, 7.446, 13.962], [0.607, 3.777, 14.659], [0.674, 0.398, 17.847], [7.276, 6.627, 15.907], [6.551, 4.634, 15.867], [4.534, 0.505, 17.393], [2.283, 4.257, 15.694], [4.36, 9.593, 14.314], [3.128, 9.73, 17.968], [6.185, 3.032, 19.407]]}, "run_times": ["melt and quench of 2 cells with the learned potential PET-MAD, 64 runs (165 atoms): 2,403 to 6,592 s each on 4 vCPUs (AMD EPYC, Intel Xeon).", "r²SCAN relaxation, 128 runs (165 atoms): 144 to 1,420 s each on 16 vCPUs (AMD EPYC, Intel Xeon).", "HSE06 single point, 4 runs (165 atoms): 436 to 690 s each on 16 vCPUs (AMD EPYC, Intel Xeon)."]}